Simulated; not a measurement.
{"formula": "Mg3Rh2Pd", "space_group": "Cmmm", "property": "plasma frequency and Fermi velocity", "method": {"name": "r²SCAN", "program": "The DFT code and BoltzTraP2 26.3.1", "known_error": "In our tests on 28 metals, its plasma frequencies missed the measured ones by 13% in the median and were mostly too high, most of all in the magnets Fe and FeSn, at 1.7 and 2.6 times the measured."}, "notes": ["BoltzTraP2 interpolated the bands from 375 irreducible k-points. The sums over the Fermi surface are at 300 K, without spin–orbit coupling. The plasma frequency is Drude's, unscreened. All electrons are taken to have one mean free path λ, which isn't calculated. Correlations that make electrons heavier are left out."], "structure": {"cell": {"a": 4.371, "b": 13.115, "c": 3.138}, "sites": [["Mg", "2a", 0, 0, 0], ["Mg", "4i", 0, 0.3303, 0], ["Rh", "4j", 0, 0.165, 0.5], ["Pd", "2c", 0.5, 0, 0.5]], "relaxed_in": "r²SCAN", "starting_structure": "a calculated one from the Alexandria database"}, "values": {"plasma_frequency_eV": 5.8, "rms_fermi_velocity_1e5_m_per_s": 7.12, "resistivity_times_mean_free_path_1e-16_ohm_m2": 11.1, "lowest_plasma_frequency_eV": 5.59, "highest_plasma_frequency_eV": 5.98, "resistivity_times_mean_free_path_along_best_axis_1e-16_ohm_m2": 10.6, "resistivity_times_mean_free_path_along_worst_axis_1e-16_ohm_m2": 11.6}, "ground_state": {"method": "r²SCAN", "program": "dft", "energy_above_hull_meV_per_atom": 0, "magnetic_order": "none"}, "notes_on_the_results": {"notes": ["The plasma frequency is 5.98 eV along a, 5.82 along b and 5.59 along c, with a root mean square of 5.80. On their own k-mesh, these sums have 0.38 states per eV and atom at the Fermi level.", "The resistivity times λ is 10.6 × 10⁻¹⁶ Ω m² along a, 11.0 along b and 11.6 along c, with a harmonic mean of 11.1."]}, "run_times": {"this_property": ["r²SCAN single point with band energies, 2 runs (6 atoms, 486 k-points): 16 s (bands at 152 k-points) and 21 s (bands at 320 k-points) on 4 vCPUs (AMD EPYC).", "r²SCAN single point with band energies (6 atoms, 486 k-points, bands at 375 k-points): 8 s on 16 vCPUs (AMD EPYC).", "BoltzTraP2, band interpolation and Boltzmann transport, 2 runs (6 atoms, 5 bands): 11 s (152 irreducible k-points) and 11 s (375 irreducible k-points) on 4 vCPUs (Intel Xeon).", "Together these used 6.1 vCPU-minutes."]}}